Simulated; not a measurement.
{"formula": "Ca4Ti4O11", "space_group": "P1", "property": "effective masses", "method": {"name": "r²SCAN+U without spin–orbit coupling or phonons, as the bare bands' conductivity masses, averaged over each edge's carriers at 300 K", "program": "The DFT code and BoltzTraP2 26.3.1"}, "notes": ["A carrier's mass is the harmonic mean over directions.", "The distance to the next band is the least at one k-point, among the states within 0.1 eV of the edge.", "The moments are held in their order, which a real crystal may have lost at 300 K. Another order, even of nearly the same energy, can halve or double a heavy mass.", "These masses can depend strongly on the U, and with the same U two codes differed by a quarter in one of our tests. Real carriers in such a crystal may hop as small polarons, which are left out.", "The remaining notes are on the crystal's structure and ground state.", "r²SCAN+U can choose the wrong magnetic order, or give one to a crystal that really has none.", "A U can give moments to a compound with one d electron that really has none, as it does the metal SrVO₃, and VO₂, whose ions really pair."], "caution": "Some of these results are doubtful; see the notes after them.", "values": {"electron_mass_mₑ": 1.0, "electron_masses_by_direction_mₑ": {"at 5° from b": 0.62, "at 5° from the normal to the bc plane": 0.78, "along c": 34}, "electron_density_of_states_mass_mₑ": 1.8, "effective_density_of_conduction_states_at_300_K_per_cm3": 5.9e+19, "distance_to_the_next_conduction_band_of_its_spin_eV": 0.2, "hole_mass_mₑ": 9.6, "hole_masses_by_direction_mₑ": {"at 12° from the normal to the bc plane": 5.2, "along b": 14, "at 12° from c": 20}, "hole_density_of_states_mass_mₑ": 7.2, "effective_density_of_valence_states_at_300_K_per_cm3": 4.8e+20, "distance_to_the_next_valence_band_of_its_spin_eV": 0.23}, "structure": {"cell": {"a": 5.392, "b": 5.497, "c": 7.632, "alpha": 90.22, "beta": 89.75, "gamma": 89.52}, "sites": [["Ca", "1a", 0, 0, 0], ["Ca", "1a", 0.0035, 0.0814, 0.4978], ["Ca", "1a", 0.5033, 0.595, 0.5011], ["Ca", "1a", 0.5252, 0.4962, 0.0164], ["Ti", "1a", 0.0119, 0.541, 0.2529], ["Ti", "1a", 0.504, 0.0456, 0.2566], ["Ti", "1a", 0.5132, 0.0259, 0.7626], ["Ti", "1a", 1.0031, 0.5452, 0.7554], ["O", "1a", 0.0932, 0.5562, 1.0037], ["O", "1a", 0.2081, 0.8579, 0.7125], ["O", "1a", 0.2215, 0.8345, 0.2923], ["O", "1a", 0.3054, 0.339, 0.2978], ["O", "1a", 0.4206, 0.0747, 1.0061], ["O", "1a", 0.5761, 0.0313, 0.5051], ["O", "1a", 0.6934, 0.7453, 0.7983], ["O", "1a", 0.7223, 0.7579, 0.217], ["O", "1a", 0.7779, 0.25, 0.7957], ["O", "1a", 0.8022, 0.2547, 0.2135], ["O", "1a", 0.9395, 0.5208, 0.5028]], "relaxed_in": "r²SCAN+U (U = 1.4 eV on Ti)", "starting_structure": "a calculated one from the Open Quantum Materials Database"}, "ground_state": {"method": "r²SCAN+U", "program": "dft", "energy_above_hull_meV_per_atom": 72, "magnetic_order": "antiferromagnetic"}, "notes_on_the_results": {"notes": ["The gap of these bands, 0.19 eV, is well under HSE06's, 0.61, but HSE06 can overstate the gaps of such compounds, so either may be the nearer.", "The real crystal may be a metal, without these band edges.", "The magnetic cell is twice as large as the crystal's primitive cell. That folds the bands, so the next band can be the same one, brought from another wavevector."], "on_the_method": {"known_error": "We have no test on magnets or on bands as narrow as its holes', whose masses depend strongly on the functional and the U, and whose real carriers often hop as small polarons."}}, "run_times": {"this_property": ["r²SCAN+U single point with band energies, 5 runs (38 atoms, 96 k-points, spin-polarised): from 5.0 min (bands at 61 k-points) to 13 min (bands at 320 k-points) on 16 vCPUs (AMD EPYC), summing to 42 min.", "BoltzTraP2, band interpolation and Boltzmann transport (38 atoms, 12 bands, 578 irreducible k-points): 6 s on 4 vCPUs (AMD EPYC).", "Together these used 11 vCPU-hours."]}}